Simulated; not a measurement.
{"material": "amorphous SiO₂/largely crystalline HfO₂ with an oxide layer of 50% Ca and 50% Dy", "family": "dipole layers between amorphous silica and largely crystalline hafnia", "design": {"dopant": "Ca", "codopant": "Dy", "share": 50}, "added_cations_1e14_per_cm2": {"Ca": 3.63, "Dy": 3.63}, "method": "Learned potentials made this structure. NEP89 quenched the two films, and PET-MAD relaxed them, and then, with every mass set to 25 u, melted the middle of the stack at 5000 K, held it at 3200 K for 4.5 ps, cooled it to 1400 K in 9 ps and then to 100 K, and relaxed it. r²SCAN in our DFT code at 500 eV (PAW, Γ point, dipole correction) then relaxed it for up to 12 steps, towards 0.12 eV/Å. Atoms tagged 0 stayed where the potentials put them, and those tagged 2 moved as one body. The undoped stacks' and crystalline oxides' values were calculated beforehand in our DFT code, with the same PAW files. A threshold shift is the vacuum step of a blank, which is the same stack with a layer of HfO₂, less this stack's. The learned potential is poor for open 4f shells, so it melted Y in place of Dy, and only the DFT relaxation tells the two apart. There Dy is trivalent, with its 4f electrons held in the core, so their levels are left out of the gap.", "check_against_measurements": "This method missed its check: for six elements, differences between mean shifts were 0.32 V off, where 0.25 was allowed and predicting no change gives 0.44. That supports a large change's direction, and not its size. The other quantities are unchecked. No measured shift was compared for Ca. Measured with Dy alone, in other stacks: about −0.25 V from a 1 nm cap, of which an unknown share reached the interface (Van Elshocht et al., Journal of Vacuum Science and Technology B 27, 209, 2009).", "limits": "There is no silicon channel, gate metal or fixed charge, and the layer was put at the interface by hand. The potentials have no explicit long-range electrostatics. PET-MAD's energies favour large dipoles more than r²SCAN's do, so it probably exaggerates differences between layers. The slab's free faces can set its gap. The melt's height is fixed by an assumed volume for each oxide, which the added thickness mostly repeats.", "note": "This is one small glass. Its step scatters from glass to glass by 0.6 to 1.2 V, depending on the layer, so only the mean of many is a prediction. A state's shares are as our DFT code divides it among the atoms, and another division would give other shares.", "caution": "Some of these results are doubtful; see the notes after them.", "zero_of_the_shifts": "The blank only adds HfO₂ to HfO₂, which should shift nothing, yet its vacuum step lies 0.26 ± 0.05 V from that of the stack with no layer, for an unknown cause. So the zero of these shifts is unsure by about that much, and those from the blank were mostly more negative than the measured ones.", "threshold_shift_of_all_cells_V": {"mean": -0.68, "standard_error": 0.082, "cells": 128, "mean_from_the_stack_with_no_layer": -0.415}, "r2SCAN": {"vacuum_step_hafnia_less_silica_eV": -0.128, "slab_gap_eV": 3.961, "highest_filled_state_shares": {"O": 0.96, "Si": 0.0, "Hf": 0.04, "Ca": 0.0, "Dy": 0.0}, "lowest_empty_state_shares": {"O": 0.67, "Si": 0.23, "Hf": 0.02, "Ca": 0.06, "Dy": 0.01}, "threshold_shift_V": -1.464, "largest_force_left_eV_per_angstrom": 0.093, "dopants": {"Ca": {"effective_coordination_number": 4.9, "oxygen_bond_angstrom": 2.38, "share_of_its_oxygens_on_Si": 0.67, "share_of_its_oxygens_on_Hf": 0.4}, "Dy": {"effective_coordination_number": 5.55, "oxygen_bond_angstrom": 2.285, "share_of_its_oxygens_on_Si": 0.42, "share_of_its_oxygens_on_Hf": 0.53}}, "Si_O_Si_bridges": 42, "oxygens_on_one_Si": 12, "O_O_bonds": 0}, "structure_from_the_learned_potentials": {"cell_angstrom": [10.5, 10.5, 28.0], "elements": "O O O Si O Si O Si O O O Si Si O Si O Si O O Si O O O Si Si O O O Si Si O Si O Si O Si O Si O Si O O Si O Si O O O O Si O O O O O O O O O O Si O Si O Si O O O O O Si O O O O O Hf O Hf Hf Hf Hf O O O O Hf O O Hf O O Hf O O Hf O O Hf O O O Hf O O O O Hf O Hf Hf O O O Hf O Hf O Hf O Hf O O Hf O O O O O O O O O O Hf Hf O Hf O Hf O O Hf O O O O Ca Dy Dy O Dy O O O Dy Ca O O O Ca Ca", "tags": "000101100101110000010110110111000110101010011011010010101100001101010001111121112211212122222212221121112121221222111212111222212112112122122112111111111111111111", "positions_angstrom": [[5.747, 2.725, 7.37], [1.735, 3.892, 5.401], [0.318, 4.396, 7.548], [6.192, 3.187, 8.815], [6.294, 5.914, 7.23], [2.771, 6.57, 15.638], [1.844, 3.857, 9.771], [0.259, 4.372, 5.92], [9.318, 0.576, 5.14], [8.617, 5.135, 11.903], [5.131, 6.697, 5.134], [7.494, 6.244, 11.431], [0.907, 4.928, 8.979], [0.125, 6.706, 12.608], [8.843, 1.992, 5.8], [10.344, 5.91, 5.517], [7.461, 5.685, 8.332], [9.013, 8.357, 5.78], [1.593, 8.544, 7.504], [4.906, 9.571, 11.568], [6.5, 4.325, 5.179], [5.256, 9.024, 10.017], [5.973, 5.674, 11.737], [5.953, 2.95, 5.781], [1.539, 7.841, 8.95], [5.033, 0.717, 11.523], [3.918, 0.04, 8.366], [10.296, 5.394, 10.072], [10.249, 5.419, 11.722], [4.15, 8.945, 8.779], [9.634, 3.344, 5.31], [9.035, 6.769, 5.982], [1.346, 0.962, 8.172], [2.156, 3.583, 11.369], [6.057, 3.1, 11.819], [6.416, 5.857, 5.601], [0.361, 8.248, 9.927], [2.049, 9.017, 6.021], [6.491, 1.818, 9.591], [10.226, 0.905, 8.203], [7.443, 6.493, 9.745], [4.352, 7.884, 7.473], [3.193, 3.701, 6.129], [1.745, 6.267, 8.649], [5.145, 4.347, 11.263], [0.735, 9.336, 5.164], [2.908, 8.373, 9.65], [3.604, 4.383, 11.772], [9.304, 1.963, 7.369], [6.318, 1.636, 11.184], [8.743, 6.346, 7.554], [9.842, 10.011, 7.476], [2.35, 2.066, 11.748], [4.4, 3.028, 5.216], [3.428, 9.345, 12.247], [3.531, 5.275, 6.61], [5.134, 4.12, 9.636], [9.961, 2.17, 12.022], [7.236, 1.981, 5.465], [2.794, 10.474, 6.129], [9.833, 9.723, 5.876], [7.792, 6.409, 5.026], [9.348, 0.924, 11.339], [7.666, 0.836, 11.602], [3.943, 6.858, 6.237], [9.61, 0.78, 9.708], [7.516, 4.09, 8.649], [5.927, 9.077, 12.703], [2.828, 7.73, 5.423], [3.059, 2.506, 7.252], [2.815, 0.906, 7.481], [3.548, 7.367, 16.843], [2.169, 8.057, 19.338], [9.368, 0.098, 18.434], [7.399, 7.538, 17.102], [3.928, 5.905, 14.666], [0.432, 5.472, 22.543], [5.229, 1.661, 16.812], [6.71, 2.01, 15.174], [8.786, 8.929, 17.308], [2.182, 8.136, 21.439], [7.43, 5.473, 22.543], [3.703, 9.913, 15.411], [7.671, 2.327, 17.062], [7.432, 6.725, 20.96], [0.421, 2.586, 17.135], [9.181, 8.136, 21.442], [5.598, 7.946, 19.299], [7.429, 4.001, 21.156], [5.678, 2.885, 21.446], [0.43, 9.251, 21.156], [9.179, 4.325, 22.971], [7.432, 0.22, 22.549], [7.429, 1.474, 20.968], [0.903, 4.311, 12.207], [0.431, 0.219, 22.55], [5.685, 9.573, 22.971], [2.181, 4.323, 22.973], [5.237, 10.287, 16.702], [6.893, 10.107, 17.938], [7.433, 9.254, 21.152], [2.303, 5.599, 18.865], [5.789, 3.749, 17.686], [6.077, 3.937, 15.639], [5.676, 1.517, 22.922], [7.62, 4.819, 18.0], [2.179, 6.765, 22.911], [0.565, 1.305, 18.785], [5.68, 6.768, 22.913], [3.929, 5.472, 22.542], [3.847, 6.939, 18.845], [3.927, 3.999, 21.153], [9.179, 9.571, 22.974], [9.182, 1.515, 22.922], [0.543, 6.892, 18.825], [1.708, 0.126, 17.804], [7.13, 6.616, 18.802], [2.178, 1.513, 22.924], [9.197, 3.768, 17.228], [5.678, 4.327, 22.968], [1.862, 4.035, 17.726], [5.298, 5.497, 18.595], [6.008, 2.572, 19.268], [2.178, 2.882, 21.448], [0.43, 6.724, 20.958], [3.931, 6.725, 20.958], [2.183, 9.57, 22.969], [9.166, 9.058, 15.337], [9.183, 6.766, 22.915], [9.077, 7.68, 19.208], [4.953, 2.228, 14.109], [0.43, 1.472, 20.966], [1.974, 2.775, 19.275], [1.992, 7.693, 14.728], [9.179, 2.884, 21.447], [4.026, 3.858, 14.974], [3.928, 1.473, 20.966], [5.683, 8.136, 21.439], [9.199, 2.599, 19.248], [3.933, 0.22, 22.549], [3.935, 9.252, 21.155], [6.427, 10.388, 15.179], [7.62, 1.273, 18.87], [0.431, 3.999, 21.156], [10.46, 5.1, 18.08], [9.563, 4.199, 15.333], [1.153, 0.407, 14.237], [1.117, 8.693, 12.14], [8.009, 9.733, 13.613], [3.156, 1.048, 13.479], [7.939, 7.678, 11.95], [1.504, 9.603, 15.955], [2.357, 2.929, 14.506], [1.713, 5.442, 16.054], [3.766, 3.876, 16.974], [0.046, 2.424, 14.104], [4.382, 8.177, 14.052], [0.186, 7.96, 17.144], [9.663, 9.942, 11.95], [8.388, 1.465, 14.279], [8.737, 8.668, 10.078], [10.338, 6.421, 15.0]]}, "structure_after_r2SCAN": {"cell_angstrom": [10.5, 10.5, 28.0], "elements": "O O O Si O Si O Si O O O Si Si O Si O Si O O Si O O O Si Si O O O Si Si O Si O Si O Si O Si O Si O O Si O Si O O O O Si O O O O O O O O O O Si O Si O Si O O O O O Si O O O O O Hf O Hf Hf Hf Hf O O O O Hf O O Hf O O Hf O O Hf O O Hf O O O Hf O O O O Hf O Hf Hf O O O Hf O Hf O Hf O Hf O O Hf O O O O O O O O O O Hf Hf O Hf O Hf O O Hf O O O O Ca Dy Dy O Dy O O O Dy Ca O O O Ca Ca", "tags": "000101100101110000010110110111000110101010011011010010101100001101010001111121112211212122222212221121112121221222111212111222212112112122122112111111111111111111", "positions_angstrom": [[5.747, 2.725, 7.37], [1.735, 3.892, 5.401], [0.318, 4.396, 7.548], [6.208, 3.163, 8.812], [6.294, 5.914, 7.23], [2.635, 6.321, 15.284], [1.906, 3.834, 9.709], [0.259, 4.372, 5.92], [9.318, 0.576, 5.14], [8.572, 4.957, 11.794], [5.131, 6.697, 5.134], [7.47, 6.114, 11.425], [0.941, 4.903, 8.961], [0.03, 6.534, 12.535], [8.843, 1.992, 5.8], [10.344, 5.91, 5.517], [7.461, 5.685, 8.332], [9.013, 8.357, 5.78], [1.593, 8.544, 7.504], [4.877, 9.458, 11.463], [6.5, 4.325, 5.179], [5.289, 8.951, 9.921], [5.946, 5.553, 11.739], [5.953, 2.95, 5.781], [1.544, 7.822, 8.948], [5.004, 0.599, 11.398], [3.918, 0.04, 8.366], [10.277, 5.306, 10.008], [10.21, 5.248, 11.651], [4.142, 8.938, 8.748], [9.634, 3.344, 5.31], [9.035, 6.769, 5.982], [1.346, 0.962, 8.172], [2.14, 3.431, 11.293], [6.085, 2.972, 11.774], [6.416, 5.857, 5.601], [0.362, 8.181, 9.925], [2.049, 9.017, 6.021], [6.505, 1.765, 9.525], [10.226, 0.905, 8.203], [7.405, 6.458, 9.753], [4.352, 7.884, 7.473], [3.193, 3.701, 6.129], [1.762, 6.251, 8.638], [5.143, 4.213, 11.264], [0.735, 9.336, 5.164], [2.915, 8.359, 9.618], [3.611, 4.163, 11.808], [9.304, 1.963, 7.369], [6.298, 1.511, 11.103], [8.743, 6.346, 7.554], [9.842, 10.011, 7.476], [2.305, 1.887, 11.548], [4.4, 3.028, 5.216], [3.402, 9.213, 12.126], [3.531, 5.275, 6.61], [5.119, 4.051, 9.636], [9.897, 2.056, 12.024], [7.236, 1.981, 5.465], [2.794, 10.474, 6.129], [9.833, 9.723, 5.876], [7.792, 6.409, 5.026], [9.305, 0.811, 11.31], [7.625, 0.681, 11.498], [3.943, 6.858, 6.237], [9.611, 0.758, 9.688], [7.516, 4.09, 8.649], [5.888, 8.904, 12.558], [2.828, 7.73, 5.423], [3.059, 2.506, 7.252], [2.815, 0.906, 7.481], [3.4, 7.11, 16.509], [2.037, 7.757, 19.003], [9.257, -0.156, 18.081], [7.277, 7.255, 16.777], [3.82, 5.664, 14.354], [0.295, 5.174, 22.204], [5.081, 1.4, 16.559], [6.568, 1.708, 14.929], [8.672, 8.637, 17.049], [2.046, 7.839, 21.1], [7.293, 5.175, 22.204], [3.587, 9.678, 15.2], [7.517, 2.058, 16.778], [7.295, 6.428, 20.621], [0.266, 2.272, 16.749], [9.044, 7.838, 21.103], [5.447, 7.678, 18.948], [7.292, 3.704, 20.817], [5.541, 2.588, 21.106], [0.293, 8.954, 20.817], [9.042, 4.027, 22.632], [7.295, -0.077, 22.21], [7.292, 1.177, 20.629], [0.894, 4.171, 12.093], [0.294, -0.078, 22.211], [5.548, 9.276, 22.632], [2.044, 4.025, 22.634], [5.084, 10.029, 16.526], [6.775, 9.823, 17.692], [7.296, 8.956, 20.813], [2.174, 5.303, 18.493], [5.641, 3.473, 17.386], [5.945, 3.664, 15.344], [5.539, 1.22, 22.583], [7.469, 4.548, 17.696], [2.042, 6.468, 22.572], [0.445, 1.034, 18.462], [5.544, 6.47, 22.574], [3.792, 5.175, 22.202], [3.711, 6.65, 18.508], [3.79, 3.702, 20.814], [9.042, 9.274, 22.635], [9.045, 1.218, 22.583], [0.431, 6.577, 18.518], [1.655, -0.138, 17.576], [6.977, 6.342, 18.477], [2.041, 1.215, 22.585], [9.038, 3.495, 16.963], [5.541, 4.029, 22.628], [1.731, 3.748, 17.341], [5.16, 5.225, 18.284], [5.874, 2.294, 18.958], [2.042, 2.585, 21.109], [0.293, 6.427, 20.619], [3.794, 6.428, 20.619], [2.046, 9.273, 22.63], [9.106, 8.707, 15.09], [9.046, 6.468, 22.576], [8.942, 7.402, 18.877], [4.819, 1.932, 13.862], [0.294, 1.175, 20.627], [1.818, 2.526, 18.914], [1.914, 7.49, 14.397], [9.042, 2.587, 21.108], [3.93, 3.614, 14.647], [3.791, 1.176, 20.627], [5.546, 7.839, 21.1], [9.074, 2.329, 18.919], [3.796, -0.078, 22.21], [3.798, 8.955, 20.816], [6.296, 10.094, 15.002], [7.496, 0.998, 18.564], [0.294, 3.702, 20.817], [10.337, 4.813, 17.736], [9.391, 3.964, 15.086], [1.049, 0.065, 14.025], [1.041, 8.547, 12.252], [7.926, 9.477, 13.463], [3.022, 0.783, 13.292], [7.937, 7.52, 11.987], [1.429, 9.292, 15.757], [2.232, 2.648, 14.346], [1.565, 5.209, 15.704], [3.644, 3.64, 16.644], [-0.051, 2.148, 14.117], [4.366, 7.961, 13.898], [0.085, 7.668, 16.861], [9.606, 9.81, 11.86], [8.297, 1.154, 14.138], [8.742, 8.541, 10.08], [10.108, 6.223, 14.843]]}, "notes_on_the_results": {"known_limit": "Where our DFT code holds a lanthanide's 4f shell in the core, it uses pslibrary's PAW files with an added f projector. That projector was set by agreement with VASP, so a repeat in VASP isn't wholly independent. "}, "run_times": ["melt and quench of 2 cells with the learned potential PET-MAD, 64 runs (162 atoms): 2,986 to 5,353 s each on 4 vCPUs (AMD EPYC, Intel Xeon).", "r²SCAN relaxation in our DFT code, 128 runs (162 atoms): 137 to 1,012 s each on 16 vCPUs (AMD EPYC, Intel Xeon).", "HSE06 single point in our DFT code, 4 runs (162 atoms): 480 to 729 s each on 16 vCPUs (AMD EPYC)."]}